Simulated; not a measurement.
{"formula": "ZrN", "space_group": "Fm-3m", "property": "dilute substitutional solute", "of": {"solute": "Ga"}, "method": {"name": "r²SCAN supercell, relaxed in a fixed cell and corrected for its strain", "program": "dft", "known_error": "In pure non-magnetic metals, plain r²SCAN missed 22 measured heats of solution by 0.13 eV on average and up to 0.5, 32 changes of volume by 0.6 Å³ and up to 3.8, with transition metals' the worst, and 18 bindings with a vacancy by 0.07 eV and up to 0.2, and all three heats at saturation were 0.3 to 0.7 eV too high; no compound was checked."}, "notes": ["One atom of Ga took the place of one of Zr or N in a supercell of 54 atoms that repeats every 9.7 Å, and the atoms were relaxed in the fixed cell. Each of two unlike sites was calculated.", "The remaining notes are on the crystal's structure and ground state.", "A real form can lie above another if it is made at high pressure or temperature. DFT can also misrank two forms, as r²SCAN puts rutile above anatase, and hcp Co above bcc."], "values": {"replaces": "Zr", "heat_of_solution_from_its_element_eV": 1.76, "chemical_potential_of_the_replaced_atom_for_that_heat_from_its_element_eV": -2.72, "heat_of_solution_at_saturation_eV": 1.92, "change_of_volume_Å3_per_solute_atom": -3.1, "strongest_binding_with_a_neighbouring_vacancy_that_is_not_rare_at_that_chemical_potential_eV": -0.12, "that_vacancy_is_of": "Zr"}, "structure": {"cell": {"a": 4.586}, "sites": [["Zr", "4a", 0, 0, 0], ["N", "4b", 0.5, 0.5, 0.5]], "relaxed_in": "r²SCAN", "starting_structure": "a measured one from the Crystallography Open Database"}, "ground_state": {"method": "r²SCAN", "program": "dft", "energy_above_hull_meV_per_atom": 16, "magnetic_order": "none"}, "notes_on_the_results": {"notes": ["Its heat of solution on Zr is 1.76 eV, counted from α-Ga (space group Cmce). That is for the growth of the host that favours the solute most, with a chemical potential, counted from the element at 0 K, of −2.72 eV for Zr, in equilibrium with solid Zr₇N₈ from OQMD. The heat would be 3.07 eV on N, in the growth that favours each. So those differences needn't be site preferences. The Ga prefers the site of Zr to that of N by 3.58 eV where the host is grown poorest in Zr, and the site of N to that of Zr by 0.97 eV where it is poorest in N. At saturation the heat on Zr is 1.92 eV, with chemical potentials, counted from the elements at 0 K, of −0.15 eV for Ga and −2.72 eV for Zr, in equilibrium with solid GaN from the Materials Project. The higher the heat at saturation, the less dissolves.", "With the Ga on Zr, relaxing moves the nearest atoms: 6 N by 0.09 Å inwards. The Ga stays on the site, and as nearest neighbours has 6 N at 2.21 Å. By the cell's stress and the host's bulk modulus, each atom of Ga would shrink the crystal by 3.1 Å³, or 26% of a mean atom's volume. This state has no moments, and no run started with one on the solute.", "On N the Ga would change the volume by +14.8 Å³, and has 6 Zr at 2.44 Å.", "Its binding energy with a vacancy of Zr at 3.24 Å is −0.12 eV, so they repel. There the Ga, which is on Zr, moves 0.34 Å towards the empty site. With other neighbours it is 0.58 eV for N at 2.29 Å. Each is counted from the solute and the vacancy in cells of their own, with every cell corrected for its strain. A lone vacancy takes −0.16 eV on Zr and 2.48 eV on N, in the growth for which the heat of solution is given. With a cost under zero, by these energies the host would lose many such atoms in that growth, and a vacancy is rare only by comparison. The vacancies' order may differ at other chemical potentials. No other form of a vacancy was sought, such as one in which another element's atom has moved in or two neighbours have bonded, and that can be much cheaper. A kind that takes over 0.3 eV more than the cheapest is rare, and its binding doesn't count.", "No site between the atoms was calculated. Each cell without a vacancy was relaxed again after the Ga had been pushed 0.3 Å off its place, so that no symmetry could hold it. That gained no more than 0.02 eV. The cells with a vacancy kept their starting symmetry. A lower form may still have been missed. Zero-point motion and the entropy of vibrations are left out.", "The remaining notes are on the crystal's structure and ground state.", "The crystal lies 16 meV per atom above another structure of this formula, one from our own calculations in space group P6_3/mmc."]}, "run_times": {"this_property": ["Choice of a supercell: 4 s on 16 vCPUs (AMD EPYC).", "r²SCAN single point, 3 runs (2 atoms, 18×18×18 k-mesh): 5 s each on 4 vCPUs (AMD EPYC), summing to 15 s.", "r²SCAN single point, 12 runs: from 12 s (53 atoms, 3×3×3 k-mesh, spin-polarised) to 86 s (53 atoms, 6×6×6 k-mesh) on 16 vCPUs (AMD EPYC), summing to 6.0 min.", "r²SCAN relaxation in a fixed cell, 14 runs (3×3×3 k-mesh): from 7 s (54 atoms, 4 steps) to 5.9 min (54 atoms, 5 steps) on 16 vCPUs, summing to 12 min.", "Together these used 4.8 vCPU-hours.", "Its runs, timed or not, include those on the perfect crystal, but not any shared ones behind its elements' energies and its competing phases."]}}